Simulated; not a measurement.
{"formula": "Hf2FeNiBi2", "space_group": "I-42d", "property": "refractive index and optical absorption", "method": {"name": "r²SCAN by independent particles, moved to HSE06's gap, without excitons, local fields, phonons or spin–orbit coupling", "program": "dft", "known_error": "In our tests on 54 crystals with direct gaps over 1.2 eV, it missed the refractive index measured below the gap by 3% on average, while Abbe numbers were about a quarter too high, and absorption near the edge was often only half the measured."}, "notes": ["If p, d or f levels of Bi form a band edge, spin–orbit coupling mixes them, which can brighten a weak or forbidden transition, though not one that parity forbids.", "The onsets share the error of HSE06's gap. In our tests on eight compounds of Cr, Fe, Co or Ni without moments, HSE06's gap was always wider than the measured one, by 0.5 to 2.3 eV, about as much as it lay above plain r²SCAN's.", "The remaining notes are on the crystal's structure and ground state.", "r²SCAN puts the magnetic metals Cr, Fe and Co too low in energy beside many of their compounds, so one that has been made can seem unstable, most of all where that element is among its competing phases."], "caution": "Some of these results are doubtful; see the notes after them.", "structure": {"cell": {"a": 6.181, "c": 12.339}, "sites": [["Hf", "8d", 0.2431, 0.25, 0.125], ["Fe", "4a", 0, 0, 0], ["Ni", "4b", 0, 0, 0.5], ["Bi", "8d", 0.7517, 0.25, 0.125]], "relaxed_in": "r²SCAN", "starting_structure": "a calculated one from the Open Quantum Materials Database"}, "values": {"refractive_index_at_long_wavelengths": 4.41, "electronic_permittivity": 19.5, "refractive_index_at_589_nm": 5.38, "refractive_index_at_589_nm_by_polarisation": {"across c": 5.51, "along c": 5.15}, "birefringence_at_long_wavelengths": 0.04, "birefringence_at_589_nm": 0.362, "abbe_number": null, "onset_of_direct_absorption_at_1_per_μm_eV": 1.52, "onset_above_band_gap_eV": 0.58, "onset_of_direct_absorption_at_10_per_μm_eV": 1.67, "direct_absorption_at_589_nm_per_μm": 47, "efficiency_of_an_ideal_solar_cell_0.5_μm_thick_by_direct_absorption_percent": 17.6}, "ground_state": {"method": "r²SCAN", "program": "dft", "energy_above_hull_meV_per_atom": 69, "magnetic_order": "none"}, "notes_on_the_results": {"notes": ["Every transition is moved up by 0.16 eV, which makes the least direct gap 1.33 eV, as in HSE06. The band gap in HSE06 is 0.95 eV, and without phonons nothing is absorbed between the two.", "The transition across r²SCAN's least direct gap, at Γ, is forbidden or nearly so: its Kane energy 2|p|²/m is under 0.01 eV. The first transition at that point whose mean Kane energy is 1 eV or more lies 0.39 eV higher.", "The polarisations' onsets lie close together: their spread, from where one reaches 1 per μm to where all do, is 0.02 eV.", "Up to 8 eV, the mean ε₂, smoothed by 0.1 eV, has a peak of 26 at 2.4 eV.", "Light of 589 nm lies above the direct gap, so the index there is the real part of a complex one, which we haven't tested and which can change fast with the wavelength. The mean index doesn't rise from 656 nm to 486, where it is 5.84 and 4.47, so it has no Abbe number.", "Sunlight (AM1.5G) offers 51.2 mA/cm² above the band gap of 0.95 eV, of which a film 500 nm thick on a mirror, with no reflection at its front, absorbs 29.8 by direct transitions. With only the radiative loss of a perfect absorber with that gap, a film's efficiency would be 17.6%. With so indirect a gap a real film also absorbs with a phonon's help, as silicon does, and could be far more efficient.", "Spin–orbit coupling, which is left out, narrows the least direct gap by 0.05 eV, and may move the onsets by as much.", "The remaining notes are on the crystal's structure and ground state.", "Spin–orbit coupling narrows the gap in r²SCAN little, if at all. In our tests on such compounds of Pb, Bi or Po, that gap was typically 20 to 30% narrower than HSE06's, which may itself be too wide."]}, "run_times": {"this_property": ["HSE06 single point with band energies (12 atoms, 75 k-points, bands at 6 k-points): 71 s on 16 vCPUs (AMD EPYC).", "r²SCAN single point with independent-particle optics (12 atoms, 147 k-points, 202 bands, k·p interpolation between the k-points): 2.7 min on 4 vCPUs (AMD EPYC).", "r²SCAN single point with independent-particle optics (12 atoms, 147 k-points, 1 k-point for the optics, 58 empty bands): 55 s on 4 vCPUs (AMD EPYC).", "Together these used 33 vCPU-minutes."]}}